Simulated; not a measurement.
{"formula": "Na3ErCl6", "space_group": "P2_1/c", "property": "band gap under pressure", "method": {"name": "r²SCAN+rVV10, from cells of slightly less and more volume with the shape and atoms relaxed, at 0 K", "program": "our DFT code", "known_error": "In our tests of r²SCAN on nine mostly stiff crystals without moments, the gap's dE/d ln V was on average 1.0 eV from the measured one and its dE/dP 7 meV per GPa, though a soft crystal's error per GPa can be many times that; none of those tests used our PAW files with 4f in the core."}, "notes": ["With 4f held in the core, the band edges are those of the other electrons, and the real crystal may have a 4f level between them.", "The remaining notes are on the crystal's structure and ground state.", "Only estimates put some other structures of this formula higher, so one may still be lower. They rest partly on a stored DFT result in VASP's r²SCAN+rVV10, shifted by a fit to the scale of our DFT code's r²SCAN+rVV10, and partly on a structure that a learned potential relaxed, and DFT didn't.", "Er is calculated as trivalent, with its 4f electrons held in the core, so their moment and levels are left out. Its PAW file is pslibrary's, regenerated with an added f projector that was set by agreement with VASP.", "The gap in r²SCAN+rVV10 is usually too narrow, but the 4f levels that are left out, above all Pr's and Tb's, can really lie inside a wide gap, and make the real one narrower still."], "caution": "Some of these results are doubtful; see the notes after them.", "values": {"gap_slope_with_pressure_meV_per_GPa": -29.1, "gap_slope_with_log_volume_eV": 0.73, "least_direct_gap_slope_with_log_volume_eV": 0.75, "hydrostatic_bulk_modulus_GPa": 25.0}, "structure": {"cell": {"a": 6.677, "b": 7.204, "c": 11.895, "beta": 123}, "sites": [["Na", "2a", 0, 0, 0], ["Na", "4e", 0.2083, 0.0887, 0.7428], ["Er", "2d", 0.5, 0, 0.5], ["Cl", "4e", 0.114, 0.1796, 0.4317], ["Cl", "4e", 0.254, 0.6934, 0.4217], ["Cl", "4e", 0.4051, 0.0604, 0.2589]], "relaxed_in": "r²SCAN+rVV10", "starting_structure": "a measured one from the Crystallography Open Database"}, "ground_state": {"method": "r²SCAN+rVV10", "program": "our DFT code", "energy_above_hull_meV_per_atom": 0, "band_gap_eV": 6.01, "magnetic_order_without_4f_moments": "none"}, "notes_on_the_results": {"notes": ["With 2% less and more volume (steps of 0.02 in ln V), and the shape and atoms relaxed, the pressure changes by +0.52 and −0.48 GPa, which is a bulk modulus of 25.0 GPa. Each 1% of volume changes a by 0.44%, b by 0.19% and c by 0.43%, and the angles too.", "The r²SCAN+rVV10 gap changes by −16 meV when squeezed and by +14 meV when stretched, so dE/d ln V is 0.73 eV and dE/dP is −29.1 meV per GPa.", "The gap stays direct, so the least direct gap has nearly the same slope.", "A slope of under 1 eV in the volume is within the method's error, so even its sign is unsure."]}, "run_times": {"this_property": ["Our DFT code, r²SCAN+rVV10 relaxation in a fixed cell, 9 runs (20 atoms, 90 k-points): from 15 s (1 step) to 34 s (4 steps) on 16 vCPUs (AMD EPYC), summing to 3.6 min.", "Our DFT code, r²SCAN+rVV10 single point with band energies, 3 runs (20 atoms, 24 k-points): from 7 s (bands at 28 k-points) to 11 s (bands at 38 k-points) on 16 vCPUs (AMD EPYC), summing to 27 s.", "Together these used 65 vCPU-minutes."]}}